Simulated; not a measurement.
{"material": "amorphous SiO₂/largely crystalline HfO₂ with an oxide layer of 75% Ge and 25% Pa", "family": "dipole layers between amorphous silica and largely crystalline hafnia", "design": {"dopant": "Pa", "codopant": "Ge", "share": 75}, "added_cations_1e14_per_cm2": {"Ge": 5.44, "Pa": 1.81}, "method": "Learned potentials made this structure. NEP89 quenched the two films, and PET-MAD relaxed them, and then, with every mass set to 25 u, melted the middle of the stack at 5000 K, held it at 3200 K for 4.5 ps, cooled it to 1400 K in 9 ps and then to 100 K, and relaxed it. r²SCAN at 500 eV (PAW, Γ point, dipole correction) then relaxed it for up to 12 steps, towards 0.12 eV/Å. Atoms tagged 0 stayed where the potentials put them, and those tagged 2 moved as one body. The undoped stacks' and crystalline oxides' values were calculated beforehand in the DFT code, with the same PAW files. A threshold shift is the vacuum step of a blank, which is the same stack with a layer of HfO₂, less this stack's.", "check_against_measurements": "This method missed its check: for six elements, differences between mean shifts were 0.32 V off, where 0.25 was allowed and predicting no change gives 0.44. That supports a large change's direction, and not its size. The other quantities are unchecked. No measured shift was compared for Ge. No measured shift was compared for Pa.", "limits": "There is no silicon channel, gate metal or fixed charge, and the layer was put at the interface by hand. The potentials have no explicit long-range electrostatics. PET-MAD's energies favour large dipoles more than r²SCAN's do, so it probably exaggerates differences between layers. The slab's free faces can set its gap. The melt's height is fixed by an assumed volume for each oxide, which the added thickness mostly repeats.", "note": "This is one small glass. Its step scatters from glass to glass by 0.6 to 1.2 V, depending on the layer, so only the mean of many is a prediction. A state's shares are as the DFT code divides it among the atoms, and another division would give other shares.", "zero_of_the_shifts": "The blank only adds HfO₂ to HfO₂, which should shift nothing, yet its vacuum step lies 0.26 ± 0.05 V from that of the stack with no layer, for an unknown cause. So the zero of these shifts is unsure by about that much, and those from the blank were mostly more negative than the measured ones. This layer's mean shift is negative from the blank and positive from the stack with no layer, so the calculation doesn't show which way it moves a threshold.", "threshold_shift_of_all_cells_V": {"mean": -0.126, "standard_error": 0.066, "cells": 125, "mean_from_the_stack_with_no_layer": 0.135}, "r2SCAN": {"vacuum_step_hafnia_less_silica_eV": -1.362, "slab_gap_eV": 2.852, "highest_filled_state_shares": {"O": 0.95, "Si": 0.0, "Hf": 0.05, "Ge": 0.0, "Pa": 0.0}, "lowest_empty_state_shares": {"O": 0.1, "Si": 0.0, "Hf": 0.01, "Ge": 0.0, "Pa": 0.88}, "threshold_shift_V": -0.027, "largest_force_left_eV_per_angstrom": 0.071, "dopants": {"Ge": {"effective_coordination_number": 4.08, "oxygen_bond_angstrom": 1.774, "share_of_its_oxygens_on_Si": 0.05, "share_of_its_oxygens_on_Hf": 0.57}, "Pa": {"effective_coordination_number": 5.21, "oxygen_bond_angstrom": 2.171, "share_of_its_oxygens_on_Si": 0.0, "share_of_its_oxygens_on_Hf": 0.4}}, "Si_O_Si_bridges": 47, "oxygens_on_one_Si": 2, "O_O_bonds": 0}, "structure_from_the_learned_potentials": {"cell_angstrom": [10.5, 10.5, 29.0], "elements": "O O O Si O O Si Si O O O O O O Si O O Si Si O O O Si O O Si Si Si Si O O O Si Si O O O O O O O O O Si O Si O O O O O O Si Si Si O Si O Si O Si O O Si O Si Si O O O O O O O Hf O O O Hf O O O Hf O O O O Hf Hf Hf O Hf Hf Hf O Hf Hf O Hf O Hf Hf O O O Hf Hf O O O O O Hf O O O Hf O O O Hf Hf O Hf O Hf Hf O O O O O O O O O Hf O O O O O O O O Ge O O O O O Ge Ge O Pa O O Ge O O O Pa Ge O O O O Ge O", "tags": "0010101110110011100001100000111101010111100011001100110001111111000011002121222112111212221121211121112122122111121222122221211111122211222212121111111111111111111111111", "positions_angstrom": [[1.993, 1.491, 8.671], [4.124, 2.274, 7.274], [1.78, 9.306, 12.008], [9.264, 4.665, 5.75], [8.572, 8.937, 9.857], [5.684, 2.677, 5.243], [4.748, 10.131, 9.295], [3.826, 4.082, 10.933], [8.134, 0.943, 10.062], [8.797, 4.752, 7.305], [7.491, 7.071, 18.024], [1.013, 5.724, 9.453], [2.145, 7.383, 7.734], [10.11, 0.345, 8.426], [6.47, 5.442, 10.315], [9.857, 8.466, 12.457], [3.538, 3.608, 9.432], [0.971, 0.713, 7.664], [4.201, 2.12, 5.668], [4.209, 0.537, 5.306], [8.827, 8.846, 5.76], [4.299, 2.84, 11.841], [8.684, 10.336, 9.02], [0.707, 1.694, 6.381], [6.186, 9.282, 5.739], [2.077, 8.446, 6.502], [9.853, 7.606, 6.069], [4.667, 9.713, 6.127], [4.876, 1.386, 11.486], [7.288, 8.516, 12.126], [6.735, 6.986, 10.004], [6.606, 4.63, 8.909], [0.854, 7.152, 8.699], [8.883, 3.938, 11.077], [7.365, 2.613, 7.374], [7.649, 4.964, 11.324], [4.688, 10.034, 7.716], [3.43, 9.434, 9.935], [1.13, 6.742, 11.889], [0.642, 8.253, 9.9], [3.972, 0.234, 12.169], [10.065, 7.369, 7.696], [2.804, 2.816, 5.095], [7.881, 3.848, 8.291], [4.822, 1.159, 9.861], [7.953, 1.264, 11.649], [1.689, 9.894, 7.106], [1.978, 3.761, 7.372], [8.651, 2.657, 11.995], [4.994, 5.205, 10.919], [3.549, 8.567, 5.826], [7.71, 10.076, 7.763], [3.324, 9.378, 11.556], [1.101, 5.386, 11.053], [2.926, 2.761, 8.241], [8.186, 3.61, 5.077], [1.425, 3.113, 5.987], [6.022, 9.424, 9.967], [8.506, 9.176, 13.012], [8.696, 0.22, 12.593], [7.16, 8.439, 10.512], [10.35, 6.027, 14.345], [6.386, 1.301, 12.016], [0.656, 8.234, 11.545], [9.304, 6.249, 5.333], [7.235, 2.443, 5.751], [7.643, 9.903, 6.152], [7.726, 0.898, 5.461], [8.868, 3.49, 9.514], [2.439, 4.626, 11.519], [0.268, 4.088, 5.416], [0.856, 7.983, 5.518], [8.353, 4.732, 23.871], [9.393, 8.327, 20.401], [1.808, 2.979, 23.495], [7.558, 2.641, 17.557], [8.35, 1.233, 23.866], [0.337, 9.981, 22.109], [9.723, 8.23, 22.396], [4.343, 9.661, 18.294], [9.4, 4.729, 20.245], [0.335, 2.982, 22.107], [5.732, 8.2, 18.632], [4.619, 6.404, 18.481], [10.12, 6.713, 18.822], [3.06, 9.987, 21.911], [4.264, 8.189, 20.296], [1.809, 9.98, 23.497], [1.809, 6.479, 23.49], [7.06, 6.48, 23.498], [4.25, 9.136, 14.46], [3.083, 2.846, 19.773], [4.475, 8.232, 22.393], [2.988, 10.01, 19.806], [3.103, 8.232, 23.863], [8.244, 9.905, 19.758], [8.351, 6.654, 19.794], [6.946, 8.29, 20.195], [7.056, 2.98, 23.495], [1.862, 8.177, 19.644], [8.223, 2.967, 19.708], [0.308, 4.887, 18.671], [0.66, 1.231, 23.923], [6.995, 4.707, 19.469], [3.104, 4.73, 23.861], [9.723, 1.23, 22.395], [0.342, 1.085, 18.488], [5.912, 8.234, 23.923], [5.585, 2.979, 22.105], [1.865, 10.237, 17.98], [9.385, 1.213, 20.172], [2.239, 8.278, 16.353], [8.086, 8.467, 16.447], [3.062, 6.482, 21.907], [9.887, 3.017, 18.459], [5.588, 6.482, 22.108], [4.47, 1.23, 22.395], [0.662, 4.733, 23.921], [3.115, 4.381, 15.794], [8.311, 9.981, 21.912], [7.058, 9.98, 23.495], [9.721, 4.731, 22.396], [8.354, 8.23, 23.869], [9.286, 2.908, 16.358], [0.662, 8.228, 23.922], [2.984, 6.464, 19.778], [0.77, 8.319, 17.881], [5.3, 0.936, 16.648], [2.704, 1.348, 15.517], [7.231, 9.656, 17.94], [4.857, 3.053, 18.384], [8.31, 6.48, 21.913], [0.338, 6.48, 22.101], [5.911, 4.73, 23.92], [9.86, 9.795, 18.439], [4.311, 4.667, 20.19], [4.474, 4.73, 22.391], [5.909, 1.23, 23.922], [3.056, 2.976, 21.908], [3.102, 1.232, 23.871], [5.892, 4.92, 16.79], [8.307, 2.984, 21.911], [1.82, 4.674, 19.962], [5.59, 9.982, 22.102], [4.196, 1.197, 20.259], [8.975, 5.425, 15.202], [8.415, 3.841, 14.792], [10.312, 4.53, 11.463], [7.698, 6.613, 15.358], [5.742, 7.99, 16.449], [8.165, 9.137, 14.574], [5.971, 6.347, 15.82], [5.465, 4.781, 18.574], [9.609, 4.995, 16.851], [1.621, 5.935, 15.537], [5.314, 6.344, 14.196], [4.153, 8.034, 11.995], [6.076, 1.726, 17.962], [10.198, 1.226, 16.569], [2.69, 6.777, 14.04], [6.851, 1.316, 19.539], [3.611, 10.027, 16.238], [2.235, 2.884, 16.148], [1.718, 1.262, 20.019], [1.801, 6.13, 17.795], [9.949, 7.896, 16.44], [0.711, 3.557, 15.576], [4.197, 7.583, 13.675], [2.004, 2.754, 17.926]]}, "structure_after_r2SCAN": {"cell_angstrom": [10.5, 10.5, 29.0], "elements": "O O O Si O O Si Si O O O O O O Si O O Si Si O O O Si O O Si Si Si Si O O O Si Si O O O O O O O O O Si O Si O O O O O O Si Si Si O Si O Si O Si O O Si O Si Si O O O O O O O Hf O O O Hf O O O Hf O O O O Hf Hf Hf O Hf Hf Hf O Hf Hf O Hf O Hf Hf O O O Hf Hf O O O O O Hf O O O Hf O O O Hf Hf O Hf O Hf Hf O O O O O O O O O Hf O O O O O O O O Ge O O O O O Ge Ge O Pa O O Ge O O O Pa Ge O O O O Ge O", "tags": "0010101110110011100001100000111101010111100011001100110001111111000011002121222112111212221121211121112122122111121222122221211111122211222212121111111111111111111111111", "positions_angstrom": [[1.993, 1.491, 8.671], [4.124, 2.274, 7.274], [1.946, 9.182, 12.067], [9.264, 4.665, 5.75], [8.604, 8.838, 9.801], [5.684, 2.677, 5.243], [4.795, 10.074, 9.296], [3.813, 4.003, 10.951], [8.191, 0.82, 10.143], [8.797, 4.752, 7.305], [7.872, 6.656, 18.023], [0.996, 5.722, 9.452], [2.145, 7.383, 7.734], [10.11, 0.345, 8.426], [6.47, 5.366, 10.358], [9.951, 8.537, 12.399], [3.571, 3.583, 9.429], [0.971, 0.713, 7.664], [4.201, 2.12, 5.668], [4.209, 0.537, 5.306], [8.827, 8.846, 5.76], [4.192, 2.723, 11.853], [8.704, 10.278, 9.021], [0.707, 1.694, 6.381], [6.186, 9.282, 5.739], [2.077, 8.446, 6.502], [9.853, 7.606, 6.069], [4.667, 9.713, 6.127], [4.904, 1.324, 11.497], [7.366, 8.449, 12.124], [6.737, 6.912, 10.067], [6.604, 4.603, 8.929], [0.854, 7.152, 8.699], [8.904, 3.866, 11.069], [7.365, 2.613, 7.374], [7.642, 4.848, 11.352], [4.688, 10.034, 7.716], [3.52, 9.324, 9.964], [1.15, 6.706, 11.902], [0.716, 8.26, 9.904], [4.144, 0.081, 12.204], [10.065, 7.369, 7.696], [2.804, 2.816, 5.095], [7.881, 3.848, 8.291], [4.838, 1.095, 9.878], [7.989, 1.21, 11.707], [1.689, 9.894, 7.106], [1.978, 3.761, 7.372], [8.777, 2.571, 11.985], [5.01, 5.097, 10.991], [3.549, 8.567, 5.826], [7.71, 10.076, 7.763], [3.481, 9.235, 11.585], [1.098, 5.364, 11.045], [2.926, 2.761, 8.241], [8.186, 3.61, 5.077], [1.425, 3.113, 5.987], [6.085, 9.376, 9.952], [8.573, 9.089, 13.038], [8.6, 0.18, 12.766], [7.206, 8.373, 10.507], [10.682, 5.621, 14.389], [6.42, 1.397, 12.006], [0.758, 8.214, 11.541], [9.304, 6.249, 5.333], [7.235, 2.443, 5.751], [7.643, 9.903, 6.152], [7.726, 0.898, 5.461], [8.863, 3.44, 9.503], [2.42, 4.571, 11.491], [0.268, 4.088, 5.416], [0.856, 7.983, 5.518], [8.767, 4.325, 23.875], [9.815, 7.916, 20.396], [2.222, 2.572, 23.499], [7.965, 2.233, 17.568], [8.764, 0.826, 23.871], [0.751, 9.574, 22.114], [10.137, 7.823, 22.4], [4.726, 9.238, 18.283], [9.815, 4.312, 20.242], [0.749, 2.575, 22.112], [6.138, 7.797, 18.647], [5.033, 5.999, 18.51], [10.522, 6.296, 18.824], [3.474, 9.58, 21.916], [4.68, 7.8, 20.301], [2.223, 9.573, 23.501], [2.223, 6.072, 23.495], [7.474, 6.073, 23.503], [4.51, 8.813, 14.5], [3.516, 2.462, 19.787], [4.889, 7.825, 22.397], [3.406, 9.612, 19.816], [3.517, 7.825, 23.867], [8.668, 9.498, 19.775], [8.758, 6.24, 19.786], [7.362, 7.879, 20.198], [7.47, 2.573, 23.5], [2.278, 7.781, 19.642], [8.642, 2.564, 19.715], [0.73, 4.465, 18.662], [1.074, 0.824, 23.927], [7.405, 4.301, 19.441], [3.518, 4.323, 23.866], [10.137, 0.823, 22.4], [0.76, 0.699, 18.492], [6.326, 7.827, 23.928], [5.999, 2.572, 22.109], [2.298, 9.853, 17.955], [9.806, 0.817, 20.181], [2.58, 7.848, 16.351], [8.444, 8.054, 16.437], [3.476, 6.075, 21.911], [10.298, 2.606, 18.454], [6.002, 6.075, 22.113], [4.884, 0.823, 22.4], [1.076, 4.326, 23.925], [3.449, 4.148, 15.765], [8.725, 9.574, 21.916], [7.472, 9.574, 23.5], [10.135, 4.324, 22.4], [8.768, 7.823, 23.873], [9.69, 2.494, 16.354], [1.076, 7.821, 23.926], [3.385, 6.054, 19.787], [1.14, 7.914, 17.92], [5.717, 0.48, 16.696], [3.166, 1.058, 15.648], [7.664, 9.237, 17.948], [5.281, 2.65, 18.378], [8.724, 6.074, 21.917], [0.752, 6.073, 22.106], [6.325, 4.323, 23.924], [10.304, 9.409, 18.483], [4.727, 4.258, 20.188], [4.888, 4.323, 22.395], [6.323, 0.823, 23.926], [3.47, 2.569, 21.912], [3.516, 0.825, 23.875], [6.223, 4.55, 16.73], [8.721, 2.577, 21.916], [2.221, 4.306, 19.989], [6.004, 9.574, 22.107], [4.62, 0.791, 20.246], [9.301, 5.004, 15.233], [8.779, 3.414, 14.802], [10.3, 4.529, 11.45], [8.026, 6.212, 15.32], [6.087, 7.604, 16.458], [8.376, 8.842, 14.608], [6.28, 5.987, 15.758], [5.881, 4.383, 18.536], [9.924, 4.605, 16.88], [1.949, 5.697, 15.544], [5.619, 6.098, 14.129], [4.322, 7.882, 11.981], [6.496, 1.312, 17.98], [10.604, 0.808, 16.58], [2.975, 6.453, 13.97], [7.276, 0.899, 19.552], [3.96, 9.676, 16.295], [2.662, 2.624, 16.18], [2.143, 0.868, 20.006], [2.178, 5.742, 17.788], [10.323, 7.492, 16.448], [1.092, 3.217, 15.675], [4.452, 7.307, 13.616], [2.417, 2.487, 17.962]]}, "run_times": ["melt and quench of 2 cells with the learned potential PET-MAD, 64 runs (169 atoms): 3,075 to 6,263 s each on 4 vCPUs (AMD EPYC, Intel Xeon).", "r²SCAN relaxation, 128 runs (169 atoms): 196 to 2,552 s each on 16 vCPUs (AMD EPYC, Intel Xeon).", "HSE06 single point, 4 runs (169 atoms): 433 to 587 s each on 16 vCPUs (AMD EPYC)."]}